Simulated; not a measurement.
{"material": "amorphous Sc₀.₉Zr₀.₁O₁.₅₅ on 4H-SiC", "family": "amorphous insulators on GaN and silicon carbide", "design": {"channel": "4H-SiC", "host": "Sc", "guest": "Zr", "share": 0.1, "nitrogen": 0}, "what": "band alignment of amorphous Sc₀.₉Zr₀.₁O₁.₅₅ on 4H-SiC(0001)", "method": "The line-up is the mean of 8 stacks in r²SCAN, and the insulator's edges are the median of 5 vibrating cells in dielectric-dependent PBE0. All were quenched with the learned potential PET-MAD. The channel's edges are HSE06's, with spin–orbit coupling. The code is our DFT code, but for the channel's lattice and spin–orbit shift and the permittivity, which are VASP's. The interfaces are abrupt, with no interlayer. A stack has a gap if r²SCAN gives it over 0.3 eV at its one k-point. The others are averaged in, and the barriers are unsound if they are the majority. VASP is version 6.6.1, in our patched build r9 for the channel, and our patched build r10 for the permittivity. Stacks and cells of the glass are tested by their structures, with limits of our own, and those that fail are left out of the means. A stack fails if no chain of bonds leads through its insulator, if it holds a molecule of N₂, or if it partly crystallised. A cell of the glass fails for either of the last two reasons, and also counts as partly crystallised if neighbouring cations' bond-order vectors q₆ overlap by over 0.5 on average. One with a bond between two anions is also run in r²SCAN on 2×2×2 k-points, and fails unless it has a gap of at least 0.5 eV there. Any that fail several tests are counted under only one. The method's own check against measurements was made without these tests. PET-MAD gives forces in two ways, as the gradient of its energy and by a quicker direct prediction, which needn't agree with it. The glass alone was quenched with the gradient. The stacks, and the glasses in the method's own check against measurements, were quenched with the direct forces. On average, the middles of the stacks' films are 83% as dense as the glass. The optical permittivity is from r²SCAN in VASP.", "check_against_measurements": {"summary": "Barriers for holes were compared with 18 photoemission values from three groups, mostly of simple oxides on GaN. A change of insulator within one group's values was 0.63 eV off, against 1.03 eV for predicting no change, but among the metal oxides alone it was hardly better than predicting no change. Barriers for electrons failed the same check (1.6 eV off, no better than no change), and oxynitrides, the interface's own dipole and the other properties are unchecked.", "properties": {"barrier for holes": {"bar": "missed, with an error in a change of 0.63 eV, where 0.5 was allowed and predicting no change gives 1.03", "least_change_taken_as_resolved": "0.65 eV"}}, "failed": {"barrier for electrons": "an error in a change of 1.63 eV, against a bar of 0.50 and 1.60 for predicting no change"}}, "known_limit": "Against 12 measured cases on GaN and SiC, ten of this method's conduction edges were within about 0.8 eV, as often high as low. MgO's was about 3 eV too low, and that of an oxide of Al and Ti 1.5 eV too high. So a change in the barrier for electrons between insulators was no better than predicting none.", "caveats": ["By our own rule, a cell is partly crystallised if its cations' strongest Bragg peak is over half a perfect crystal's. Glassy ones have 0.15 to 0.4 of it, and some lie between.", "The hybrid's gaps of these glasses can miss those of real films by about 2 eV either way. Silica's is 9.9 eV against a measured 8.9 (Afanas'ev and Stesmans, 2000), and MgO's barriers on GaN are 2.3 eV for holes and 0.1 for electrons, against a measured 1.2 and 2.8 (Supardan and colleagues, 2019)."], "percent_of_stacks_with_a_gap": 100.0, "channel_gap_ev": 3.137, "values": {"electron_barrier_ev": 0.774, "hole_barrier_ev": 1.93, "insulator_gap_ev": 5.842, "density_g_cm3": 3.889, "optical_permittivity": 4.226}, "standard_errors_of_sampling": {"electron_barrier_ev": 0.172, "hole_barrier_ev": 0.152, "insulator_gap_ev": 0.082, "density_g_cm3": 0.025, "optical_permittivity": 0.039}, "tests_of_the_structures": {"stacks": {"calculated": 10, "passed": 8, "partly_crystallised": 2}, "cells_of_the_glass": {"calculated": 6, "passed": 5, "partly_crystallised": 1}}, "definitions": "The barrier for holes is the channel's valence edge less the insulator's, and that for electrons is the insulator's conduction edge less the channel's. By our own rule, the glass's valence edge passes over one filled level for every 20 anions, which in oxides usually puts it 0.2 to 0.7 eV under the highest, and with nitrogen can put it further. Its conduction edge passes over up to as many empty levels that are spread over fewer than ten atoms.", "run_times": ["r²SCAN and HSE06 on the channel's crystal in our DFT code (8 atoms): 8 s on 16 vCPUs (Intel Xeon).", "melt and quench of the insulator on the channel with PET-MAD, 10 runs (282 atoms): 1,263 to 1,778 s each on 16 vCPUs (AMD EPYC).", "r²SCAN relaxation of the stack in our DFT code, 10 runs (378 atoms): 177 to 737 s each on 16 vCPUs (AMD EPYC, Intel Xeon).", "melt, quench and vibrations of the glass with PET-MAD, on its energy's gradient, 6 runs (102 atoms): 2,835 to 3,327 s each on 4 vCPUs (AMD EPYC).", "r²SCAN relaxation of the glass in our DFT code, 6 runs (102 atoms): 79 to 308 s each on 16 vCPUs (AMD EPYC, Intel Xeon).", "levels of the glass in our DFT code, once with HSE06 and twice with dielectric-dependent PBE0, 6 runs (102 atoms): 194 to 347 s each on 16 vCPUs (AMD EPYC, Intel Xeon)."]}